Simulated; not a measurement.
{"formula": "BiScIn2O6", "space_group": "R3", "property": "Raman spectrum", "method": {"name": "harmonic modes at Γ, from force constants, Born charges and Raman tensors by perturbation theory in r²SCAN, with Placzek's formula for a powder's areas at 532 nm and 300 K, off resonance", "program": "The DFT code, with our own scripts for the modes, their symmetries and their areas", "known_error": "In our tests on 40 insulators, half of 110 measured Raman lines were met within 1.4%, and nine in ten within 7%; the line of largest area was the one that is measured strongest in 8 of 10 crystals (whose spectra we took from memory), and no efficiency was set against a measured one."}, "notes": ["Strongest means of largest area. Widths aren't calculated, and a narrow line may stand taller.", "Only a few kinds of bond are examined in naming a mode's motion, so it may also stretch others.", "The vibrations are calculated without spin–orbit coupling, which can shift them with such heavy atoms.", "Stability away from Γ wasn't calculated.", "The remaining notes are on the crystal's structure and ground state.", "With spin–orbit coupling a gap in r²SCAN is usually too narrow, so it needn't be nearer the real one than the gap without."], "caution": "Some of these results are doubtful; see the notes after them.", "values": {"lines_allowed_by_symmetry": 18, "strongest_line_cm-1": 374, "strongest_line_percent_of_area": 21, "strongest_line_efficiency_1e-9_per_cm_per_sr": 100, "total_efficiency_1e-9_per_cm_per_sr": 490, "lines": [{"frequency_cm-1": 113, "symmetry": "A", "area_percent_of_strongest": 40, "kinetic_energy_and_motion": "Bi 48%, In 40%"}, {"frequency_cm-1": 121, "symmetry": "E", "area_percent_of_strongest": 19, "kinetic_energy_and_motion": "Bi 58%, In 26%"}, {"frequency_cm-1": 167, "symmetry": "A", "area_percent_of_strongest": 14, "kinetic_energy_and_motion": "In 74%"}, {"frequency_cm-1": 182, "symmetry": "E", "area_percent_of_strongest": 24, "kinetic_energy_and_motion": "In 87%"}, {"frequency_cm-1": 228, "symmetry": "E", "area_percent_of_strongest": 7, "kinetic_energy_and_motion": "O 68%, In 24%"}, {"frequency_cm-1": 231, "symmetry": "A", "area_percent_of_strongest": 5, "kinetic_energy_and_motion": "O 68%, In 29%"}, {"frequency_cm-1": 262, "symmetry": "E", "area_percent_of_strongest": 81, "kinetic_energy_and_motion": "O 68%, Sc 20%"}, {"frequency_cm-1": 274, "symmetry": "A", "area_percent_of_strongest": 22, "kinetic_energy_and_motion": "O 49%, Sc 39%"}, {"frequency_cm-1": 299, "symmetry": "E", "area_percent_of_strongest": 16, "kinetic_energy_and_motion": "O 50%, Sc 47%"}, {"frequency_cm-1": 328, "symmetry": "A", "area_percent_of_strongest": 7, "kinetic_energy_and_motion": "O 61%, Sc 34%"}, {"frequency_cm-1": 334, "symmetry": "E", "area_percent_of_strongest": 7, "kinetic_energy_and_motion": "O 95%"}, {"frequency_cm-1": 374, "symmetry": "E", "area_percent_of_strongest": 100, "kinetic_energy_and_motion": "O 95%; stretches In–O"}, {"frequency_cm-1": 377, "symmetry": "A", "area_percent_of_strongest": 31, "kinetic_energy_and_motion": "O 99%; stretches Sc–O"}, {"frequency_cm-1": 439, "symmetry": "E", "area_percent_of_strongest": 47, "kinetic_energy_and_motion": "O 95%; stretches In–O and Sc–O"}, {"frequency_cm-1": 463, "symmetry": "A", "area_percent_of_strongest": 4, "kinetic_energy_and_motion": "O 98%; stretches In–O"}, {"frequency_cm-1": 522, "symmetry": "E", "area_percent_of_strongest": 23, "kinetic_energy_and_motion": "O 97%; stretches In–O"}, {"frequency_cm-1": 555, "symmetry": "A", "area_percent_of_strongest": 14, "kinetic_energy_and_motion": "O 99%; stretches Sc–O"}, {"frequency_cm-1": 596, "symmetry": "A", "area_percent_of_strongest": 10, "kinetic_energy_and_motion": "O 100%; stretches In–O"}], "optical_modes_by_where_symmetry_allows_them": {"Raman and infrared": "9A + 9E"}, "mean_electronic_permittivity": 5.07}, "structure": {"cell": {"a": 5.605, "c": 14.685}, "sites": [["Bi", "3a", 0, 0, 0], ["Sc", "3a", 0, 0, 0.4883], ["In", "3a", 0, 0, 0.2759], ["In", "3a", 0, 0, 0.7814], ["O", "9b", 0.0265, 0.6689, 0.5479], ["O", "9b", 0.0344, 0.2954, 0.3859]], "relaxed_in": "r²SCAN", "starting_structure": "a calculated one from the Alexandria database"}, "ground_state": {"method": "r²SCAN", "program": "dft", "energy_above_hull_meV_per_atom": 78, "magnetic_order": "none"}, "notes_on_the_results": {"notes": ["The line at 262 cm⁻¹ is 81% as strong as the strongest, so a small error could make them change places.", "For the three strongest lines, the sites with at least 15% of the kinetic energy are: O2 (53%) and O1 (42%) in the E line at 374 cm⁻¹; O1 (43%), O2 (25%) and Sc (20%) in the E line at 262 cm⁻¹; O1 (54%) and O2 (42%) in the E line at 439 cm⁻¹. An element's sites are numbered in the structure's order.", "Polar modes are given at their transverse frequencies, with only the Raman area that is scattered within about 15 cm⁻¹ of those. Their longitudinal and oblique waves scatter at other frequencies, up to 604 cm⁻¹, and are left out of the lines, the total and the shares.", "The remaining notes are on the crystal's structure and ground state.", "Without spin–orbit coupling, a wide gap in r²SCAN of an oxide of Bi is typically within about 10% of the measured edge of absorption."]}, "run_times": {"this_property": ["r²SCAN DFPT Γ-point phonons, permittivity and Born charges with their ground state (10 atoms, 4×4×4 k-mesh, further k-points of its own for the field's response): 34 s on 16 vCPUs (Intel Xeon).", "r²SCAN DFPT Raman tensors and χ⁽²⁾ with their ground state (10 atoms, 3×3×3 k-mesh, 4×4×4 k-mesh for the density and further k-points of its own for the field's response): 51 s on 16 vCPUs (Intel Xeon).", "Together these used 23 vCPU-minutes."]}}